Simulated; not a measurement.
{"formula": "Fr4Ca3Cl10", "space_group": "I4/mmm", "property": "electric field gradients and quadrupole couplings", "method": {"name": "r²SCAN+rVV10", "program": "dft", "known_error": "In our tests on 74 crystals, 83 quadrupole couplings of various elements lay typically 10% from the measured ones, and within 25% four times in five, though small ones can be far off."}, "notes": ["The gradients are for atoms at rest. Vzz is the tensor's principal value of largest size. A coupling is the size of eQVzz/h, for the isotope's tabulated quadrupole moment Q (Stone, IAEA, INDC(NDS)-0833, 2021). A site's number counts its element's sites in the structure's order.", "We haven't compared a gradient at Fr1 and Fr2 with measurement, so the known error doesn't cover it.", "The values leave out spin–orbit coupling.", "The remaining notes are on the crystal's structure and ground state.", "Nearly all the compounds of Fr from which the hull is built are copies of like elements' compounds, so a missing competing phase is likelier than usual.", "The gap of a halide in r²SCAN+rVV10 is typically 25 to 35% too narrow, by our tests."], "structure": {"cell": {"a": 5.377, "c": 38.909}, "sites": [["Fr", "4e", 0, 0, 0.2983], ["Fr", "4e", 0, 0, 0.4316], ["Ca", "2a", 0, 0, 0], ["Ca", "4e", 0, 0, 0.1393], ["Cl", "4c", 0, 0.5, 0], ["Cl", "4e", 0, 0, 0.0694], ["Cl", "4e", 0, 0, 0.2086], ["Cl", "8g", 0, 0.5, 0.1372]], "relaxed_in": "r²SCAN+rVV10", "starting_structure": "a guess, made by putting other elements into another crystal's structure, with its cell estimated from like compounds, by learned potentials and a fit to DFT's volumes"}, "values": {"sites": {"Fr1": {"Vzz_1e21_V_per_m2": -5.31, "asymmetry": 0.0}, "Fr2": {"Vzz_1e21_V_per_m2": 1.08, "asymmetry": 0.0}, "Ca1": {"Vzz_1e21_V_per_m2": 0.054, "asymmetry": 0.0, "isotope": "43Ca", "quadrupole_coupling_size_MHz": 0.053, "highest_NQR_line_MHz": 0.011}, "Ca2": {"Vzz_1e21_V_per_m2": -0.33, "asymmetry": 0.0, "isotope": "43Ca", "quadrupole_coupling_size_MHz": 0.326, "highest_NQR_line_MHz": 0.07}, "Cl1": {"Vzz_1e21_V_per_m2": 3.36, "asymmetry": 0.04, "Vzz_axis": "at right angles to c (towards a neighbouring Ca)", "isotope": "35Cl", "quadrupole_coupling_size_MHz": 6.63, "highest_NQR_line_MHz": 3.32}, "Cl2": {"Vzz_1e21_V_per_m2": 3.53, "asymmetry": 0.0, "Vzz_axis": "along c (towards a neighbouring Ca)", "isotope": "35Cl", "quadrupole_coupling_size_MHz": 6.98, "highest_NQR_line_MHz": 3.49}, "Cl3": {"Vzz_1e21_V_per_m2": 1.34, "asymmetry": 0.0, "Vzz_axis": "along c (towards a neighbouring Ca)", "isotope": "35Cl", "quadrupole_coupling_size_MHz": 2.64, "highest_NQR_line_MHz": 1.32}, "Cl4": {"Vzz_1e21_V_per_m2": 3.29, "asymmetry": 0.14, "Vzz_axis": "at right angles to c (towards a neighbouring Ca)", "isotope": "35Cl", "quadrupole_coupling_size_MHz": 6.49, "highest_NQR_line_MHz": 3.26}}}, "ground_state": {"method": "r²SCAN+rVV10", "program": "dft", "energy_above_hull_meV_per_atom": 2, "magnetic_order": "none"}, "notes_on_the_results": {"notes": ["By Löwdin's projections, Cl1's p orbital along the axis of Vzz holds 1.82 electrons, and the two across it 1.90 each on average; Cl2's p orbital along the axis of Vzz holds 1.82 electrons, and the two across it 1.91 each on average; Cl4's p orbital along the axis of Vzz holds 1.82 electrons, and the two across it 1.91 each on average. These counts move charge from anions to cations, so they compare only between sites with like neighbours, and to about 0.03 electron. In our tests an imbalance of under 0.2 electron followed the gradient poorly."]}, "run_times": {"this_property": ["r²SCAN+rVV10 single point with electric field gradients (17 atoms, 81 k-points): 55 s on 4 vCPUs (Intel Xeon).", "r²SCAN+rVV10 single point (17 atoms, 81 k-points): 89 s on 4 vCPUs (Intel Xeon).", "Together these used 9.6 vCPU-minutes."]}}